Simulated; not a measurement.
{"formula": "CsKNa2I4", "space_group": "P2/m", "property": "refractive index and optical absorption", "method": {"name": "r²SCAN+rVV10 by independent particles, moved to HSE06's gap, without excitons, local fields, phonons or spin–orbit coupling", "program": "dft", "known_error": "In our tests on 54 crystals with direct gaps over 1.2 eV, it missed the refractive index measured below the gap by 3% on average, while Abbe numbers were about a quarter too high, and absorption near the edge was often only half the measured."}, "notes": ["The onsets rest on HSE06's gap, which is too narrow in such halides, and leave out excitons, which lower a real edge and so take back part of that error. In our tests on five, that gap lay from 1.5 eV under the measured edge of absorption to 0.3 above it.", "The remaining notes are on the crystal's structure and ground state.", "The gap of a halide in r²SCAN+rVV10 is typically 25 to 35% too narrow, by our tests.", "With spin–orbit coupling a gap in r²SCAN+rVV10 is usually too narrow, so it needn't be nearer the real one than the gap without."], "caution": "Some of these results are doubtful; see the notes after them.", "structure": {"cell": {"a": 8.357, "b": 4.781, "c": 8.602, "beta": 108.61}, "sites": [["Cs", "1a", 0, 0, 0], ["K", "1e", 0.5, 0.5, 0], ["Na", "1f", 0, 0.5, 0.5], ["Na", "1g", 0.5, 0, 0.5], ["I", "2m", 0.2508, 0, 0.7178], ["I", "2n", 0.2754, 0.5, 0.2916]], "relaxed_in": "r²SCAN+rVV10", "starting_structure": "a calculated one from the Alexandria database"}, "values": {"refractive_index_at_long_wavelengths": 1.78, "electronic_permittivity": 3.18, "refractive_index_at_589_nm": 1.83, "refractive_index_at_589_nm_by_polarisation": {"along b": 1.82, "at 4° from a": 1.83, "nearly perpendicular to the ab plane": 1.84}, "birefringence_at_long_wavelengths": 0.012, "birefringence_at_589_nm": 0.013, "abbe_number": 25, "onset_of_direct_absorption_at_1_per_μm_eV": 4.7, "onset_above_band_gap_eV": 0.05, "onset_of_direct_absorption_at_10_per_μm_eV": 5.55, "direct_absorption_at_589_nm_per_μm": 0, "efficiency_of_an_ideal_solar_cell_0.5_μm_thick_by_direct_absorption_percent": 0.0}, "ground_state": {"method": "r²SCAN+rVV10", "program": "dft", "energy_above_hull_meV_per_atom": 42, "magnetic_order": "none"}, "notes_on_the_results": {"notes": ["Every transition is moved up by 0.44 eV, which makes the least direct gap 4.65 eV, as in HSE06. That is also its band gap.", "The transition across r²SCAN+rVV10's least direct gap, at Γ, is allowed: its Kane energy 2|p|²/m is 2.62 eV, as a mean over polarisations. Another strong transition lies only 0.04 eV higher, and isn't counted.", "The polarisations' onsets lie close together: their spread, from where one reaches 1 per μm to where all do, is 0.05 eV.", "Up to 12 eV, the mean ε₂, smoothed by 0.1 eV, has peaks of 5.8 at 6.8 eV and 5.5 at 8.4 eV.", "Spin–orbit coupling, which is left out, narrows the least direct gap by 0.33 eV, and may move the onsets by as much."]}, "run_times": {"this_property": ["HSE06 single point (8 atoms, 16 k-points): 10 s on 16 vCPUs (Intel Xeon).", "r²SCAN+rVV10 single point with independent-particle optics (8 atoms, 54 k-points, 107 bands, k·p interpolation between the k-points): 37 s on 4 vCPUs (AMD EPYC).", "r²SCAN+rVV10 single point with independent-particle optics (8 atoms, 54 k-points, 1 k-point for the optics, 25 empty bands): 67 s on 4 vCPUs (Intel Xeon).", "Together these used 9.6 vCPU-minutes."]}}